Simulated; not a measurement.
{"formula": "AuAlSn", "space_group": "P4/nmm", "property": "electric field gradients and quadrupole couplings", "method": {"name": "r²SCAN", "program": "dft", "known_error": "These runs use's own PAW data, which differ from the ground state's."}, "notes": ["The gradients are for atoms at rest. Vzz is the tensor's principal value of largest size. A coupling is the size of eQVzz/h, for the isotope's tabulated quadrupole moment Q (Stone, IAEA, INDC(NDS)-0833, 2021).", "Spin–orbit coupling is left out, which can move the gradients at and beside Au and Sn. In our tests it moved some heavy elements' by next to nothing, and Bi's in Bi₂Se₃ by over half.", "The remaining notes are on the crystal's structure and ground state.", "r²SCAN puts grey tin, the reference for Sn, about 0.1 eV per atom too far below white tin, the metal (against the real difference in Mehl et al., arXiv:2010.07168). So a metal's formation energy can be about 0.1 eV too high for each Sn atom, as our fit to measured intermetallics also finds, with a wide scatter. That changes its energy above the hull only where elemental Sn is a competing phase."], "caution": "Some of these results are doubtful; see the notes after them.", "values": {"sites": {"Au": {"Vzz_1e21_V_per_m2": -9.71, "asymmetry": 0.0, "Vzz_axis": "along c (towards a neighbouring Sn)", "isotope": "197Au", "quadrupole_coupling_size_MHz": 128, "highest_NQR_line_MHz": 64.2}, "Al": {"Vzz_1e21_V_per_m2": 0.72, "asymmetry": 0.0, "isotope": "27Al", "quadrupole_coupling_size_MHz": 2.56, "highest_NQR_line_MHz": 0.768}, "Sn": {"Vzz_1e21_V_per_m2": -12.5, "asymmetry": 0.0}}}, "structure": {"origin_choice": 2, "cell": {"a": 4.142, "c": 7.02}, "sites": [["Au", "2c", 0.25, 0.25, 0.2262], ["Al", "2a", 0.75, 0.25, 0], ["Sn", "2c", 0.25, 0.25, 0.6334]], "relaxed_in": "r²SCAN", "starting_structure": "a calculated one from the Alexandria database"}, "ground_state": {"method": "r²SCAN", "program": "dft", "energy_above_hull_meV_per_atom": 110, "magnetic_order": "none"}, "notes_on_the_results": {"notes": ["By Löwdin's projections in the DFT code, Au's d orbitals hold 9.54 electrons, and dxy + dx²−y² − (dxz + dyz)/2 − dz² is +0.04, with z along the axis of Vzz. These counts move charge from anions to cations, so they compare only between sites with like neighbours, and to about 0.03 electron. A positive imbalance makes Vzz more positive, but uneven p orbitals, which aren't counted, often outweigh it.", "The gradient at Au is less sure than the known error says. Those of linear gold(I) were 11 to 38% too small, and those of square-planar gold(III) up to 1.9 mm/s off, most of all where the measured one is near zero.", "At Al and Sn, a coarser mesh of k-points may change the gradient by up to a quarter, or by 0.04 × 10²¹ V/m² where it is small."]}, "run_times": {"this_property": ["r²SCAN single point with electric field gradients (6 atoms, 3,136 k-points): 30 s on 4 vCPUs (Intel Xeon).", "r²SCAN single point with electric field gradients on a coarser k-mesh as a check (6 atoms, 1,452 k-points): 28 s on 4 vCPUs (Intel Xeon).", "r²SCAN single point (6 atoms, 720 k-points): 23 s on 4 vCPUs (Intel Xeon).", "Together these used 5.4 vCPU-minutes."]}}